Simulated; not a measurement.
{"title": "On fluorinated anatase TiO₂(101), with 10.3 F per nm², one Ti atom takes 3 H in exchange for the surface's halide", "sort": "ligand exchange", "process": "A model of a step in thermal atomic layer etching. Materials and reagents are varied systematically, so this pair needn't be a known or workable etch.", "surface": "fluorinated anatase TiO₂(101), with 10.3 F per nm². The reacting atom is one of the top Ti atoms, chosen for its bonds to F. It starts with 4 O and 2 F as neighbours, of which 1 F is terminal.", "notation": "Each energy is that of its equation's right side less the left, so it's negative where energy is released. What isn't in square brackets is a gas.", "series": [{"series": "On fluorides and fluorinated surfaces, a metal atom takes 3 H in exchange for the surface's halide", "what_changes": "the surface", "here": "fluorinated anatase TiO₂(101), with 10.3 F per nm²"}, {"series": "On fluorinated anatase TiO₂(101), with 10.3 F per nm², one Ti atom takes 3 of an anionic ligand in exchange for the surface's halide", "what_changes": "the ligand", "here": "H"}, {"series": "On fluorinated anatase TiO₂(101), with 10.3 F per nm², one Ti atom takes one H after another", "what_changes": "their number", "here": 3}], "method": {"slab": "The slab was cut from the bulk crystal, with 4 corrugated layers, of which the lowest is held. Some of the top layer's O were each exchanged for two F, at places that were sought with the learned potential PET-MAD and ranked in r²SCAN+rVV10. Its back has the same ending, which is held too. For this record DFT relaxed all but the 42 held atoms of the slab's 156 (Ti₄₈O₈₄F₂₄), in a periodic cell of 11.33 by 10.25 Å at 90° (1.16 nm²) that is 35 Å high.", "dft": "Plane-wave PAW DFT in our DFT code, with a cutoff of 570 eV (around which the plane waves fade out), a 2×2 mesh of k-points shifted from Γ by 0.5 and 0.5 of a step, Gaussian smearing of 0.02 eV and a dipole correction. Each gas is one molecule in a box, at the same cutoff. Structures were converged on r²SCAN+rVV10's own forces, to 0.03 eV/Å unless a doubt says otherwise, by our optimiser, in which a learned potential only chooses the next point. Each energy is then a single point with a search for lower electronic states, magnetic ones included. The values in HSE06-D3(BJ), rev-vdW-DF2, RPBE and ωB97M-V are such single points on r²SCAN+rVV10's structures, and not those methods' own minima or saddles. RPBE has no dispersion term, so can put a state that dispersion binds, as it does a large adsorbed molecule, far too high.", "search": "Each changed surface was searched with the potential PET-MAD-S 1.6, learned from r²SCAN without spin, with D3(BJ) added, in 432 to 576 relaxations from random starts, short hot dynamics, ligands placed anew and hops of anions. Only forms in which every ligand is whole and bonded to the reacting atom, and no other metal atom has moved by over 1.6 Å, were counted. Those counts include a deeper search, from new starts and with more moves of anions, for the surface with 2 H on its Ti atom and 2 F fewer, the surface with 3 H on its Ti atom and 3 F fewer and the surface without its Ti atom and 4 F. The vacancy was also searched without the limit on moves, which found nothing over 0.1 eV below the given form. More starts were then made from these states' forms and their relatives' (with other ligands, or more or fewer, on this slab or a like one), and most were first relaxed and ranked with a second learned potential. Such a start led DFT to the given form of [the surface without its Ti atom and 4 F]. This record's counts and times leave out that ranking, and the starts that weren't kept. Molecules' shapes and spins were searched with the learned potential OrbMol-v2. DFT relaxed the lowest one or few of each, and its own lowest is given. A lower form may exist."}, "known_errors": ["This sort missed our check against the temperatures at which chlorosilanes and TiCl₄ begin to etch fluoride powders, which tests only an order. Over 17 cases, the energy of an atom's whole removal from one flat face in r²SCAN+rVV10 put 28 of 38 like pairs (74%) in the measured order, where the mark was 75% and chance gives 50%. Those cases rest on seven slabs, and no other ligand or sort of surface was tested.", "A search with twice the effort and another seed led DFT to a form of one of the changed surfaces over 0.1 eV lower in 11 of 46 repeated cases (by up to 1.33 eV). Those repeats were made without any deeper search. On halides, slabs with 1.5 to 2.1 times the atoms changed 12 cases' energies by 0.076 eV on average (2.1% of their mean size), and by at most 0.22. VASP, on the same structures and where it found the same total moments, changed 26 cases' energies by 0.035 eV on average (1.3% of their mean size), and by at most 0.18. A finer k-mesh changed 24 cases' energies by 0.007 eV on average (0.2% of their mean size), and by at most 0.08.", "With two or more ligands on the atom, one search alone can miss a far lower form. ", "Molecules and crystals passed our check of the changes between like cases, against measured or tabulated enthalpies, which include the vibrations that these energies lack. r²SCAN+rVV10's mean errors, with their shares of the enthalpies' mean size, were 0.17 eV (5%) for 19 sublimations of halides, 0.10 eV (9%) for 13 gaseous dimers and adducts, 0.31 eV (33%) for 9 gas reactions that each exchange two to four F for Cl (half of it from InF₃ alone) and 0.33 eV (35%) for 4 reactions that form gaseous acetylacetonates. In the first two groups its values mostly lie above the enthalpies. On r²SCAN+rVV10's structures the four shares were 4, 8, 50 and 52% in HSE06-D3(BJ); 11, 10, 39 and 46% in rev-vdW-DF2; 43, 42, 41 and 53% in RPBE; 4, 5, 35 and 24% in ωB97M-V.", "Energies are electronic ones, extrapolated to no smearing, with no zero-point, thermal or entropy terms and no spin–orbit coupling. They hold for this slab and coverage, and the slab's size wasn't varied for this case.", "These are differences between minima. No barrier was calculated, nor any decomposition of the ligands, and each gas is the one written molecule, though some would condense or form larger ones."], "values": [{"quantity": "energy to take up the last ligand from its acid", "definition": "[the surface with 2 H on its Ti atom and 2 F fewer] + H₂ → [the surface with 3 H on its Ti atom and 3 F fewer] + HF", "eV": {"r²SCAN+rVV10": 2.7, "HSE06-D3(BJ)": 2.55, "rev-vdW-DF2": 2.48, "RPBE": 2.34, "ωB97M-V": 2.95}, "agreement": "The 4 methods with dispersion agree on the sign, and span 0.47 eV, or 17% of r²SCAN+rVV10's value. RPBE, without dispersion, has the same sign as r²SCAN+rVV10."}, {"quantity": "energy for the atom to leave with its ligands", "definition": "[the surface with 3 H on its Ti atom and 3 F fewer] → [the surface without its Ti atom and 4 F] + TiH₃F", "eV": {"r²SCAN+rVV10": 3.96, "HSE06-D3(BJ)": 4.05, "rev-vdW-DF2": 3.54, "RPBE": 2.05, "ωB97M-V": 3.38}, "agreement": "The 4 methods with dispersion agree on the sign, and span 0.67 eV, or 17% of r²SCAN+rVV10's value. RPBE, without dispersion, has the same sign as r²SCAN+rVV10."}, {"quantity": "energy for the atom to leave as its plain halide", "definition": "[the starting surface] → [the surface without its Ti atom and 4 F] + TiF₄", "eV": {"r²SCAN+rVV10": 3.5, "HSE06-D3(BJ)": 3.53, "rev-vdW-DF2": 2.78, "RPBE": 1.11, "ωB97M-V": 3.47}, "agreement": "The 4 methods with dispersion agree on the sign, and span 0.75 eV, or 21% of r²SCAN+rVV10's value. RPBE, without dispersion, has the same sign as r²SCAN+rVV10."}, {"quantity": "energy of the whole removal from this site", "definition": "[the starting surface] + 3 H₂ → [the surface without its Ti atom and 4 F] + TiH₃F + 3 HF", "eV": {"r²SCAN+rVV10": 10.28, "HSE06-D3(BJ)": 9.62, "rev-vdW-DF2": 9.42, "RPBE": 7.44, "ωB97M-V": 9.59}, "agreement": "The 4 methods with dispersion agree on the sign, and span 0.86 eV, or 8% of r²SCAN+rVV10's value. RPBE, without dispersion, has the same sign as r²SCAN+rVV10."}, {"quantity": "energy to take up the last ligand from another reagent", "definition": "[the surface with 2 H on its Ti atom and 2 F fewer] + SiH₄ → [the surface with 3 H on its Ti atom and 3 F fewer] + SiH₃F", "eV": {"r²SCAN+rVV10": 1.54, "HSE06-D3(BJ)": 1.55, "rev-vdW-DF2": 1.38, "RPBE": 1.37, "ωB97M-V": 1.84}, "agreement": "The 4 methods with dispersion agree on the sign, and span 0.46 eV, or 30% of r²SCAN+rVV10's value. RPBE, without dispersion, has the same sign as r²SCAN+rVV10."}, {"quantity": "energy of the whole removal from this site by that reagent", "definition": "[the starting surface] + 3 SiH₄ → [the surface without its Ti atom and 4 F] + TiH₃F + 3 SiH₃F", "eV": {"r²SCAN+rVV10": 6.81, "HSE06-D3(BJ)": 6.63, "rev-vdW-DF2": 6.12, "RPBE": 4.52, "ωB97M-V": 6.28}, "agreement": "The 4 methods with dispersion agree on the sign, and span 0.69 eV, or 10% of r²SCAN+rVV10's value. RPBE, without dispersion, has the same sign as r²SCAN+rVV10."}], "notes": ["In the search for the surface with 2 H on its Ti atom and 2 F fewer, the learned potential met a form 2.69 eV below its own lowest, in which a ligand broke up or bonded to another atom than a metal's, and which DFT didn't calculate. That form was passed over, so the state may be metastable.", "In the search for the surface with 3 H on its Ti atom and 3 F fewer, the learned potential met a form 3.48 eV below its own lowest, in which a ligand broke up or bonded to another atom than a metal's, and which DFT didn't calculate (DFT met a form 0.14 eV lower in which a ligand broke up or bonded to another atom than a metal's). That form was passed over, so the state may be metastable.", "With 3 H, 1 H lies under the surface, and no way there was calculated. So that state's energy isn't that of binding on top.", "With 3 H, 1 of the surface's own O has changed site. That state's energy includes this, on which the methods can differ much.", "Around the vacancy, 1 of the surface's own O has changed site. That state's energy includes this, on which the methods can differ much."], "states": {"about": "All of these are r²SCAN+rVV10's, unless a key names another method. An atom's number is its place in the cell, and a bonded neighbour is any atom within about 1.3 times the sum of the covalent radii. A slab's gap and edges are those of the whole thin slab at its k-points, surface states and underside included, so they aren't the material's own. Those points omit Γ, so they can overstate even the slab's gap, and serve only to compare states. Where a molecule has no bound empty level, its LUMO is a state of its box. The dipole is the whole cell's, and is positive where its positive end is on top. Numbers differ from state to state. Positions are those of the reacting atom, its ligands and their bonded neighbours, or of the atoms around a vacancy, with the vacuum along +z.", "each": [{"state": "the starting surface", "formula": "Ti₄₈O₈₄F₂₄", "bonded_neighbours_Å": {"Ti144": "F156 1.75, F150 1.99, O138 1.93, O137 1.93, O131 1.97, O118 2.07"}, "bonds_that_tie_it_to_the_surface_Å": {"Ti144": [1.93, 1.93, 1.97, 1.99, 2.07]}, "bader_charges_e": {"Ti144": 2.42}, "gap_eV": {"r²SCAN+rVV10": 2.98, "HSE06-D3(BJ)": 4.13}, "band_edges_from_the_vacuum_eV": {"r²SCAN+rVV10": {"highest_filled": -9.61, "lowest_empty": -6.63}, "HSE06-D3(BJ)": {"highest_filled": -10.48, "lowest_empty": -6.35}}, "dipole_e_Å": -0.02, "positions_Å": "O118 7.54 7.32 17.61; O131 7.54 4.38 18.50; O137 9.43 5.88 19.04; O138 5.65 5.88 19.03; Ti144 7.54 6.17 19.33; F150 7.54 8.07 19.91; F156 7.54 5.75 21.02"}, {"state": "the surface with 2 H on its Ti atom and 2 F fewer", "formula": "Ti₄₈H₂O₈₄F₂₂", "bonded_neighbours_Å": {"Ti144": "H156 1.68, H155 1.87, O118 1.90, O137 1.93, O138 1.93, O131 2.04"}, "bonds_that_tie_it_to_the_surface_Å": {"Ti144": [1.9, 1.93, 1.93, 2.04]}, "ligands'_bonds_to_metal_atoms_Å": ["H: H155–Ti124 1.87, H155–Ti144 1.87", "H: H156–Ti144 1.68"], "rise_from_its_starting_place_Å": -0.2, "bader_charges_e": {"Ti144": 2.13, "H155": -0.42, "H156": -0.32, "sum over the ligands": -0.75}, "gap_eV": {"r²SCAN+rVV10": 1.66, "HSE06-D3(BJ)": 2.67}, "dipole_e_Å": 0.08}, {"state": "the surface with 3 H on its Ti atom and 3 F fewer", "formula": "Ti₄₈H₃O₈₄F₂₁", "other_starts_relaxed_by_dft_lie_higher_by_eV": [0.15, 0.15, 0.3], "bonded_neighbours_Å": {"Ti144": "H156 1.79, H154 1.89, H155 1.99, O118 1.82, O129 1.86, O131 1.98, O138 2.33"}, "bonds_that_tie_it_to_the_surface_Å": {"Ti144": [1.82, 1.86, 1.98, 2.33]}, "ligands'_bonds_to_metal_atoms_Å": ["H: H154–Ti123 1.98, H154–Ti141 1.83, H154–Ti144 1.89", "H: H155–Ti141 1.93, H155–Ti144 1.99", "H: H156–Ti141 1.78, H156–Ti144 1.79"], "rise_from_its_starting_place_Å": -0.24, "bader_charges_e": {"Ti144": 2.14, "H154": -0.42, "H155": -0.47, "H156": -0.37, "sum over the ligands": -1.26}, "gap_eV": {"r²SCAN+rVV10": 2.42, "HSE06-D3(BJ)": 3.39}, "band_edges_from_the_vacuum_eV": {"r²SCAN+rVV10": {"highest_filled": -8.52, "lowest_empty": -6.1}, "HSE06-D3(BJ)": {"highest_filled": -9.15, "lowest_empty": -5.77}}, "dipole_e_Å": 0.34, "positions_Å": "O118 7.67 7.23 17.53; Ti123 9.42 3.86 18.27; O129 7.49 7.95 19.87; O131 7.65 4.43 18.62; O138 5.67 5.87 19.09; Ti141 11.00 6.23 19.03; Ti144 7.95 6.33 19.09; H154 9.48 5.83 18.10; H155 9.51 5.50 20.00; H156 9.52 7.19 19.24"}, {"state": "H₂", "formula": "H₂", "bonded_neighbours_Å": {"H1": "H2 0.74"}, "bader_charges_e": {"H1": 0.0, "H2": 0.0}}, {"state": "HF", "formula": "HF", "bonded_neighbours_Å": {"H1": "F2 0.92"}, "bader_charges_e": {"H1": 0.72, "F2": -0.72}}, {"state": "the surface without its Ti atom and 4 F", "formula": "Ti₄₇O₈₄F₂₀", "other_starts_relaxed_by_dft_lie_higher_by_eV": [0.09, 0.11, 0.27], "bonded_neighbours_Å": {"F151": "Ti123 1.98, Ti141 2.00", "O138": "Ti121 1.79, Ti140 1.85", "O118": "Ti124 1.79, Ti108 1.86", "O131": "Ti123 1.77, Ti121 1.84", "Ti123": "O131 1.77, O111 1.88, O115 1.97, O130 2.08, F151 1.98, F147 1.98", "Ti124": "O114 1.78, O118 1.79, O129 1.93, O127 1.93, O135 2.14", "Ti140": "O120 1.80, O137 1.84, O138 1.85, O134 1.94, O128 2.07", "Ti141": "F148 1.76, F151 2.00, F144 2.04, O134 1.86, O130 1.89, O117 2.06"}, "gap_eV": {"r²SCAN+rVV10": 2.94, "HSE06-D3(BJ)": 4.1}, "dipole_e_Å": 0.5, "positions_Å": "O118 18.85 7.41 17.59; Ti123 9.31 3.95 18.30; Ti124 18.87 9.12 18.12; O131 7.54 3.99 18.49; O138 16.89 5.73 19.19; Ti140 15.12 6.24 19.05; Ti141 11.41 6.06 19.31; F151 9.44 5.80 19.01"}, {"state": "TiH₃F", "formula": "TiH₃F", "bonded_neighbours_Å": {"Ti1": "H2 1.70, H4 1.70, H3 1.70, F5 1.73"}, "bader_charges_e": {"Ti1": 1.99, "H2": -0.46, "H3": -0.46, "H4": -0.46, "F5": -0.61}, "homo_lumo_gap_eV": {"r²SCAN+rVV10": 3.9, "HSE06-D3(BJ)": 5.28}, "positions_Å": "Ti1 7.95 8.20 8.12; H2 6.59 8.37 9.13; H3 7.93 9.37 6.88; H4 8.04 6.63 7.47; F5 9.37 8.47 9.09"}, {"state": "TiF₄", "formula": "TiF₄", "bonded_neighbours_Å": {"Ti1": "F4 1.75, F5 1.75, F3 1.75, F2 1.75"}, "bader_charges_e": {"Ti1": 2.42, "F5": -0.61}}, {"state": "SiH₄", "formula": "SiH₄", "bonded_neighbours_Å": {"Si1": "H2 1.48, H4 1.48, H3 1.48, H5 1.48"}, "bader_charges_e": {"Si1": 2.77, "H5": -0.69}}, {"state": "SiH₃F", "formula": "SiH₃F", "bonded_neighbours_Å": {"Si1": "H3 1.48, H2 1.48, H4 1.48, F5 1.60"}, "bader_charges_e": {"Si1": 2.96, "H4": -0.7, "F5": -0.87}}]}, "run_times": ["r²SCAN+rVV10 relaxation in our DFT code, with the learned potential PET-MAD choosing the steps, 15 runs (151 to 156 atoms): 128 to 1,057 s each on 16 vCPUs (AMD EPYC, AMD EPYC 9755, Intel Xeon).", "r²SCAN+rVV10 single point in our DFT code, with a search for lower electronic states, 15 runs (151 to 156 atoms): 358 to 1,668 s each on 16 vCPUs (AMD EPYC, AMD EPYC 9755, Intel Xeon).", "search for low forms with the learned potential PET-MAD and D3(BJ), 9 runs (151 to 156 atoms): 1,688 to 4,584 s each on 16 vCPUs (AMD EPYC, Intel Xeon).", "search for low forms with the learned potential PET-MAD and D3(BJ) (156 atoms): 3,564 s on 32 vCPUs (AMD EPYC).", "rev-vdW-DF2 single point in our DFT code, with a search for lower electronic states, 5 runs (151 to 156 atoms): 239 to 424 s each on 16 vCPUs (AMD EPYC, AMD EPYC 9755, Intel Xeon).", "RPBE single point in our DFT code, with a search for lower electronic states, 5 runs (151 to 156 atoms): 265 to 353 s each on 16 vCPUs (AMD EPYC, AMD EPYC 9755, Intel Xeon, Intel Xeon 6975P-C).", "HSE06-D3(BJ) single point in our DFT code, with a search for lower electronic states (156 atoms): 48 s on one H200.", "ωB97M-V single point in our DFT code, with a search for lower electronic states (156 atoms): 125 s on one H200.", "HSE06-D3(BJ) single point in our DFT code, with a search for lower electronic states, 4 runs (151 to 156 atoms): 49 to 55 s each on one H100.", "ωB97M-V single point in our DFT code, with a search for lower electronic states, 4 runs (151 to 156 atoms): 136 to 172 s each on one H100.", "r²SCAN+rVV10 relaxation in our DFT code, with the learned potential PET-MAD choosing the steps (156 atoms): 789 s on 32 vCPUs (Intel Xeon 6975P-C).", "r²SCAN+rVV10 single point in our DFT code, with a search for lower electronic states (156 atoms): 485 s on 32 vCPUs (Intel Xeon 6975P-C).", "search for a molecule's low forms with the learned potential OrbMol-v2, 6 runs (2 to 5 atoms): 11 to 16 s each on 8 vCPUs (AMD EPYC, Intel Xeon).", "r²SCAN+rVV10 relaxation of a molecule in our DFT code, with the learned potential OrbMol-v2 choosing the steps, 6 runs (2 to 5 atoms): 10 to 37 s each on 16 vCPUs (AMD EPYC).", "r²SCAN+rVV10 single point of a molecule in our DFT code, with a search for lower electronic states, 6 runs (2 to 5 atoms): 32 to 86 s each on 8 vCPUs (AMD EPYC).", "rev-vdW-DF2 single point of a molecule in our DFT code, with a search for lower electronic states, 6 runs (2 to 5 atoms): 16 to 39 s each on 8 vCPUs (AMD EPYC).", "RPBE single point of a molecule in our DFT code, with a search for lower electronic states, 6 runs (2 to 5 atoms): 8 to 64 s each on 8 vCPUs (AMD EPYC, Intel Xeon).", "HSE06-D3(BJ) single point of a molecule in our DFT code, with a search for lower electronic states, 5 runs (2 to 5 atoms): 19 to 111 s each on 8 vCPUs (AMD EPYC, Intel Xeon).", "ωB97M-V single point of a molecule in our DFT code, with a search for lower electronic states, 5 runs (2 to 5 atoms): 66 to 312 s each on 8 vCPUs (AMD EPYC, Intel Xeon).", "HSE06-D3(BJ) single point of a molecule in our DFT code, with a search for lower electronic states (5 atoms): 11 s on one H200.", "ωB97M-V single point of a molecule in our DFT code, with a search for lower electronic states (5 atoms): 10 s on one H200."]}